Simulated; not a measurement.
{"formula": "BaPt2Ge2", "space_group": "I4/mmm", "property": "electric field gradients and quadrupole couplings", "method": {"name": "r²SCAN", "program": "dft", "known_error": "These runs use's own PAW data, which differ from the ground state's."}, "notes": ["The gradients are for atoms at rest. Vzz is the tensor's principal value of largest size. A coupling is the size of eQVzz/h, for the isotope's tabulated quadrupole moment Q (Stone, IAEA, INDC(NDS)-0833, 2021).", "Spin–orbit coupling is left out, which can move the gradients at and beside Pt. In our tests it moved some heavy elements' by next to nothing, and Bi's in Bi₂Se₃ by over half.", "We haven't compared a gradient at Pt with measurement, so the known error doesn't cover it."], "caution": "Some of these results are doubtful; see the notes after them.", "values": {"sites": {"Ba": {"Vzz_1e21_V_per_m2": 3.44, "asymmetry": 0.0, "isotope": "137Ba", "quadrupole_coupling_size_MHz": 19.6, "highest_NQR_line_MHz": 9.82}, "Pt": {"Vzz_1e21_V_per_m2": 6.62, "asymmetry": 0.0, "Vzz_axis": "along c"}, "Ge": {"Vzz_1e21_V_per_m2": -7.69, "asymmetry": 0.0, "isotope": "73Ge", "quadrupole_coupling_size_MHz": 36.4, "highest_NQR_line_MHz": 6.07}}}, "structure": {"cell": {"a": 4.561, "c": 10.347}, "sites": [["Ba", "2a", 0, 0, 0], ["Pt", "4e", 0, 0, 0.3563], ["Ge", "4d", 0, 0.5, 0.25]], "relaxed_in": "r²SCAN", "starting_structure": "a calculated one from the Alexandria database"}, "ground_state": {"method": "r²SCAN", "program": "dft", "energy_above_hull_meV_per_atom": 81, "magnetic_order": "none"}, "notes_on_the_results": {"notes": ["By Löwdin's projections in the DFT code, Pt's d orbitals hold 8.99 electrons, and dxy + dx²−y² − (dxz + dyz)/2 − dz² is −0.19, with z along the axis of Vzz. These counts move charge from anions to cations, so they compare only between sites with like neighbours, and to about 0.03 electron. A positive imbalance makes Vzz more positive, but uneven p orbitals, which aren't counted, often outweigh it.", "The gradient at Pt is what is left of large parts that cancel.", "At Ba and Ge, a coarser mesh of k-points may change the gradient by up to a quarter, or by 0.04 × 10²¹ V/m² where it is small.", "The remaining notes are on the crystal's structure and ground state.", "The crystal lies 81 meV per atom above another structure of this formula, one from OQMD in space group C2/c."]}, "run_times": {"this_property": ["r²SCAN single point with electric field gradients (5 atoms, 3,888 k-points): 55 s on 4 vCPUs (Intel Xeon).", "r²SCAN single point with electric field gradients on a coarser k-mesh as a check (5 atoms, 1,728 k-points): 47 s on 4 vCPUs (Intel Xeon).", "r²SCAN single point (5 atoms, 864 k-points): 17 s on 4 vCPUs (Intel Xeon).", "Together these used 7.9 vCPU-minutes."]}}